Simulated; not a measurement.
{"fragment": "EtCpH", "formula": "C7H10", "abbreviations": {"EtCpH": "1-ethylcyclopentadiene, C7H10"}, "face": "CoSi₂(111)", "about": "Part of a network of reactions for the thermal atomic layer deposition of CoSi2 on itself. The slab was cut from the crystal at rev-vdW-DF2's lattice (a = 5.349 Å), and is 10.7 Å thick, with its lowest 50% of atoms held and Si outermost. In rev-vdW-DF2 it had the lowest surface energy of 18 endings of 9 low-index faces that aren't polar, each in its smallest cell, at chemical potentials midway between those of the film's equilibria with its two neighbouring solids. In rev-vdW-DF2's tests of this slab with Cl, CO and an adatom, a finer k-mesh than the energies' moved an energy of adsorption by up to 0.02 eV (1.6%), a wider cell (where the site was the same) by 0.01 eV (1.2%), and more held layers by 0.09 eV (7.5%), where the percentages are of those energies' mean size.", "method": "Plane-wave PAW DFT. rev-vdW-DF2 made the structures and vibrations, from starts that learned potentials proposed, and r²SCAN+rVV10, optB88-vdW and RPBE are single points on those structures. optB88-vdW is close kin to rev-vdW-DF2, so their agreement shows little, and RPBE has no dispersion, so it binds large fragments too weakly. A star marks what is adsorbed. Each fragment is alone in its cell on a clean face, where a film that grows is crowded and rough. Energies are electronic, with no zero-point energy unless they say so. The slab is Co36Si72, with its lowest 54 atoms held, in a cell of 1.12 nm² by 30 Å, with a dipole correction. Its k-mesh is 2×2 shifted for structures and 3×3 shifted for energies, which are extrapolated from a Gaussian smearing of 0.2 eV. Each energy had a search for lower electronic states. rev-vdW-DF2's also tested for a magnet, and the other methods have spin only where it found one. Free molecules and solids were relaxed in rev-vdW-DF2 too, in cells and meshes of their own, and each method has one cutoff for them and the slab. Atoms count as bonded within 1.22 times the sum of their covalent radii plus 0.1 Å, and hollows of different stacking aren't told apart. Wavenumbers are with the slab held still, so by the reduced mass the stretch of a bond to one of its atoms is too low, by up to about half where that atom is much the lighter.", "search": "The learned potential PET-MAD relaxed 112 starts, which were made by docking it at random sites. It then tried 96 changes to the lowest. Another learned potential relaxed 144 more starts. DFT relaxed 5 of the proposed structures.", "known_errors": ["Against 9 binding energies of H, O and small molecules on Ru, Rh and Ir, derived from measurements, the mean absolute error was 0.33 eV (29% of the mean size) in rev-vdW-DF2, 0.49 (43%) in r²SCAN+rVV10, 0.33 (29%) in optB88-vdW and 0.29 (25%) in RPBE. In rev-vdW-DF2, all of them were too strong. RPBE's error is mostly that of NH₃ and two alkanes, which it binds too weakly or not at all. In rev-vdW-DF2, 7 differences between them of over 0.2 eV (0.61 on average) were 25% off, and 100% had the right sign. So rev-vdW-DF2 missed our pass mark (0.2 eV and 25%, with differences under 50% off and 85% right in sign). Trends between faces are barely tested. No measured case had a halogen, a precursor or a large ligand, or was on Mo or a compound.", "A random 75 early fragments were searched again, about three times as hard and from another seed. In rev-vdW-DF2 that found a state over 0.1 eV lower (3% of a mean formation energy) in 6 of them, by at most 0.8 eV. The larger ones among them had had about 50 to 65 starts on PET-MAD, where later ones have 112."], "first_starts_that_became_something_else_on_PET-MAD": {"cyclo[CCH(CH2CH3)CH2CHCH]*": 2, "cyclo[C(CH2CH3)CH2CHCCH]* + H*": 1, "cyclo[C(CH2CH3)CCHCHCH2]* + H*": 1}, "adsorption_energy_eV": {"reaction": "EtCpH(g) → EtCpH*", "rev-vdW-DF2": -1.18, "r²SCAN+rVV10": -1.48, "optB88-vdW": -1.08, "RPBE": 0.34, "range": "1.82 eV, 178% of their mean size (0.40 eV without RPBE)", "signs": "differ, but only by RPBE's"}, "formation_energy_eV": {"reaction": "7 CH4(g) → EtCpH* + 9 H2(g)", "rev-vdW-DF2": 5.93, "r²SCAN+rVV10": 6.55, "optB88-vdW": 6.0, "RPBE": 8.29, "range": "2.36 eV, 35% of their mean size (0.62 eV without RPBE)", "signs": "agree"}, "desorption": {"about": "Whole, by detailed balance with an ideal gas, assuming that every collision sticks with no barrier, on 15 sites a nm². It may react sooner. The adsorbate's atoms vibrate harmonically on a rigid slab, with imaginary modes and those under 50 cm⁻¹ raised to that, which understates the entropy of what is loosely bound.", "°C": [200, 300, 400], "rev-vdW-DF2_zero_point_change_on_adsorbing_eV": 0.04, "free_energy_of_adsorption_at_10_Pa_eV": {"rev-vdW-DF2": [0.33, 0.64, 0.94], "r²SCAN+rVV10": [0.03, 0.34, 0.65], "optB88-vdW": [0.42, 0.73, 1.04]}, "log10_rate_constant_per_s": {"rev-vdW-DF2": [7.4, 9.5, 10.9], "r²SCAN+rVV10": [4.3, 6.9, 8.7], "optB88-vdW": [8.4, 10.3, 11.6], "range": [4.1, 3.4, 2.9]}, "unbound_at_this_structure_or_too_weakly_bound_for_a_rate_in": ["RPBE"]}, "in_rev-vdW-DF2": {"bonded": "C to 1 Si (×2); C to 1 Co (×2)", "bonds_to_the_slab_Å": {"C8–Si(s)": [1.96], "C9–Co(s)": [2.19], "C11–Co(s)": [2.2], "C13–Si(s)": [1.94]}, "own_bonds_Å": {"C1–C5": 1.53, "C5–C8": 1.53, "C8–C9": 1.5, "C9–C11": 1.4, "C11–C13": 1.5, "C8–C15": 1.56, "C13–C15": 1.55}, "bader_charge_e": -1.18, "bader_charges_e": {"C1": 0.02, "C5": 0.06, "C8": -0.53, "C9": -0.15, "C11": -0.14, "C13": -0.55, "C15": 0.02}, "work_function_eV": {"clean": 5.15, "with_it": 4.38}, "d_band_centre_of_the_bonded_atoms_when_clean_eV": -1.26, "largest_move_of_a_slab_atom_Å": 0.32, "wavenumbers_cm-1": "80 97 142 148 179 223 249 263 305 364 437 463 557 653 733 767 799 813 874 886 921 933 968 1002 1027 1063 1070 1087 1134 1145 1193 1238 1258 1301 1311 1363 1399 1412 1425 1441 1445 2880 2886 2926 2934 2941 2978 2993 3007 3042 3059", "poses_and_their_eV_above_it_on_the_structures_mesh": [["C to 1 Si (×2); C to 1 Co (×2)", 0.0], ["C to 1 Si (×2); C to 1 Co (×2)", 0.07], ["C to 1 Si (×2)", 0.26], ["C to 1 Co; C to 1 Si", 0.32], ["C to 1 Si (×2); C to 1 Co and 1 Si (×2)", 0.32]], "structure_Å": "C1 0.00 0.00 3.24; H2 -0.03 0.63 2.34; H3 -0.39 0.60 4.08; H4 1.06 -0.23 3.46; C5 -0.83 -1.27 3.05; H6 -1.87 -0.99 2.79; H7 -0.88 -1.84 3.99; C8 -0.29 -2.20 1.96; C9 -1.17 -3.38 1.67; H10 -2.25 -3.30 1.79; C11 -0.46 -4.59 1.68; H12 -0.91 -5.58 1.79; C13 1.00 -4.36 1.93; H14 1.45 -5.04 2.68; C15 1.08 -2.86 2.31; H16 1.22 -2.79 3.40; H17 1.95 -2.35 1.85; Si(s) -0.50 -1.55 0.13; Co(s) -0.70 -3.91 -0.40; Si(s) 1.44 -4.91 0.11"}, "run_times": ["a search for a fragment's poses with the learned potential PET-MAD (125 atoms): 1,158 s on 16 vCPUs (AMD EPYC).", "relaxations with a learned potential, and not DFT (125 atoms): 27 s on one shared H100.", "rev-vdW-DF2 relaxation of a slab, 6 runs (108 to 125 atoms): 32 to 412 s each on 16 vCPUs (AMD EPYC, Intel Xeon).", "rev-vdW-DF2 single point on a slab, with a search for lower electronic states, 3 runs (108 to 125 atoms): 27 to 418 s each on 16 vCPUs (AMD EPYC).", "r²SCAN+rVV10 single point on a slab, with a search for lower electronic states, 2 runs (108 to 125 atoms): 159 to 403 s each on 16 vCPUs (AMD EPYC, Intel Xeon).", "optB88-vdW single point on a slab, with a search for lower electronic states, 2 runs (108 to 125 atoms): 43 to 242 s each on 16 vCPUs (AMD EPYC, Intel Xeon).", "RPBE single point on a slab, with a search for lower electronic states, 2 runs (108 to 125 atoms): 38 to 46 s each on 16 vCPUs (AMD EPYC).", "rev-vdW-DF2 force constants of an adsorbate by finite differences in the DFT code, 3 runs (125 atoms): 442 to 906 s each on 16 vCPUs (AMD EPYC)."]}